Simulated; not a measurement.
{"series": "Gases in silicon-rich hydrogenated amorphous silicon nitride (SiN:H) with 13% H", "what_changes": "the gas", "about": "These values are gathered from the members' own records, and the series may have further members that aren't given here. A pair of members is compared in the methods that have both. The methods disagree on it if two put it in opposite orders, each by more than any stated margin, and it's otherwise too close to tell if one is within that margin. Signs are counted likewise. A percentage is null where the mean size is within the margin. Agreement between methods doesn't show that they're right.", "quantities": [{"quantity": "the energy of solution at the lowest site, above the free gas, in eV", "methods_and_checks": ["Plane-wave PAW DFT in VASP 6.6.1, at Γ, as medians over up to five periodic amorphous cells of about 100 to 150 atoms, each with one whole, neutral molecule or atom of the gas. The cells were quenched by a learned potential, or built by bond switching with an assumed chemistry, and then relaxed by DFT. A learned potential proposed the sites and paths, with N₂ standing in for O₂ and NO, and r²SCAN+rVV10 converged those that decide. The other methods are single points at its structures, and r²SCAN alone lacks long-range dispersion. There is no zero-point or thermal term. Only the whole gas is followed. One that reacts with a film may be held more tightly, or pass through in another form, which these values leave out. r²SCAN+rVV10's medians, with zero-point energy, were compared with measurements by marks that were set beforehand. For He, Ne, H₂, O₂, Ar and N₂ in plain, melt-quenched amorphous SiO₂ they're 0.07 eV from silica glass's heats of solution on average, and five bind too strongly. That passes the mark of 0.1 eV, but is 64% of their mean size, so it shows little more than that they're small. SiO₂ of ordinary density that was built by bond switching does the same. No other member was checked."], "members": [{"member": "He", "note": "In 5 of 5 cells, r²SCAN+rVV10 gives -0.04, 0.00, -0.02, 0.05 and -0.03.", "r²SCAN+rVV10": -0.02, "rev-vdW-DF2": -0.03, "PBE0-D3(BJ)": -0.03, "r²SCAN": 0.03}, {"member": "Ar", "note": "In 5 of 5 cells, r²SCAN+rVV10 gives -0.20, 0.13, -0.09, 0.32 and -0.03.", "r²SCAN+rVV10": -0.03, "rev-vdW-DF2": 0.04, "PBE0-D3(BJ)": -0.02, "r²SCAN": 0.25}, {"member": "H₂", "note": "In 5 of 5 cells, r²SCAN+rVV10 gives -0.15, -0.10, -0.11, 0.02 and -0.14.", "r²SCAN+rVV10": -0.11, "rev-vdW-DF2": -0.12, "PBE0-D3(BJ)": -0.16, "r²SCAN": -0.01}, {"member": "HF", "note": "In 5 of 5 cells, r²SCAN+rVV10 gives -0.67, -0.80, -0.73, -0.37 and -0.55. Doubts: the gas often reacted with the film in the learned potential.", "r²SCAN+rVV10": -0.67, "rev-vdW-DF2": -0.6, "PBE0-D3(BJ)": -0.54, "r²SCAN": -0.49}, {"member": "H₂O", "note": "In 5 of 5 cells, r²SCAN+rVV10 gives -0.62, -0.72, -0.73, -0.33 and -0.51. Doubts: the gas sometimes reacted with the film in the learned potential.", "r²SCAN+rVV10": -0.62, "rev-vdW-DF2": -0.54, "PBE0-D3(BJ)": -0.56, "r²SCAN": -0.39}, {"member": "NH₃", "note": "In 5 of 5 cells, r²SCAN+rVV10 gives -0.96, -0.59, -0.62, 1.79 and -0.48. Doubts: the gas sometimes reacted with the film in DFT.", "r²SCAN+rVV10": -0.59, "rev-vdW-DF2": -0.51, "PBE0-D3(BJ)": -0.65, "r²SCAN": -0.27}, {"member": "N₂", "note": "In 5 of 5 cells, r²SCAN+rVV10 gives -0.21, 0.10, -0.16, 0.27 and -0.01. Doubts: the gas sometimes reacted with the film in the learned potential.", "r²SCAN+rVV10": -0.01, "rev-vdW-DF2": 0.04, "PBE0-D3(BJ)": -0.04, "r²SCAN": 0.31}, {"member": "O₂", "note": "In 5 of 5 cells, r²SCAN+rVV10 gives -0.29, -0.09, -0.25, 0.05 and -0.19.", "r²SCAN+rVV10": -0.19, "rev-vdW-DF2": -0.12, "PBE0-D3(BJ)": -0.04, "r²SCAN": 0.11}], "agreement": {"margin": 0.05, "all methods but r²SCAN": {"on_each_member's_sign": {"agree": 4, "disagree": 0, "too_close_to_tell": 4}, "on_each_pair's_order": {"agree": 18, "disagree": 2, "too_close_to_tell": 8}}, "all methods": {"on_each_member's_sign": {"agree": 3, "disagree": 1, "too_close_to_tell": 4}, "on_each_pair's_order": {"agree": 17, "disagree": 4, "too_close_to_tell": 7}}, "rev-vdW-DF2 against r²SCAN+rVV10": {"on_each_member's_sign": {"agree": 5, "disagree": 0, "too_close_to_tell": 3}, "on_each_pair's_order": {"agree": 22, "disagree": 0, "too_close_to_tell": 6}, "mean_difference": 0.05, "mean_absolute_difference_as_percent_of_the_mean_size": 19.6, "mean_absolute_difference_in_changes_between_members_as_percent_of_their_mean_size": 12.2}, "PBE0-D3(BJ) against r²SCAN+rVV10": {"on_each_member's_sign": {"agree": 4, "disagree": 0, "too_close_to_tell": 4}, "on_each_pair's_order": {"agree": 18, "disagree": 2, "too_close_to_tell": 8}, "mean_difference": 0.025, "mean_absolute_difference_as_percent_of_the_mean_size": 22.3, "mean_absolute_difference_in_changes_between_members_as_percent_of_their_mean_size": 28.4}, "r²SCAN against r²SCAN+rVV10": {"on_each_member's_sign": {"agree": 3, "disagree": 1, "too_close_to_tell": 4}, "on_each_pair's_order": {"agree": 20, "disagree": 2, "too_close_to_tell": 6}, "mean_difference": 0.223, "mean_absolute_difference_as_percent_of_the_mean_size": 79.5, "mean_absolute_difference_in_changes_between_members_as_percent_of_their_mean_size": 36.2}}}, {"quantity": "the barrier to permeation, which is the highest energy on the lowest endless path minus the free gas's, in eV", "methods_and_checks": ["Plane-wave PAW DFT in VASP 6.6.1, at Γ, as medians over up to five periodic amorphous cells of about 100 to 150 atoms, each with one whole, neutral molecule or atom of the gas. The cells were quenched by a learned potential, or built by bond switching with an assumed chemistry, and then relaxed by DFT. A learned potential proposed the sites and paths, with N₂ standing in for O₂ and NO, and r²SCAN+rVV10 converged those that decide. The other methods are single points at its structures, and r²SCAN alone lacks long-range dispersion. There is no zero-point or thermal term. Only the whole gas is followed. One that reacts with a film may be held more tightly, or pass through in another form, which these values leave out. r²SCAN+rVV10's medians, with zero-point energy, were compared with measurements by marks that were set beforehand. Plain, melt-quenched amorphous SiO₂ passes, against silica glass. For He, Ne, H₂, O₂, Ar and N₂ the barriers to diffusion are off by 0.11 eV (14%) on average, and the permeabilities, at 200 to 1,000 °C, by a factor of 5. With Kr too, the permeabilities' activation energies are off by 0.16 eV (19%). Ar's barriers are too high, and O₂'s and N₂'s too low. SiO₂ of ordinary density that was built by bond switching is too open: its permeabilities are about 30 times too high, and their activation energies just miss their mark of 25%. A looser set of four barriers to diffusion, whose real films may differ from these cells, is off by 44%, and misses its mark of 35%. He's in amorphous ZrSiO₄ is within 1%, and water's is too low by under 10% in SiO₂ and by about a quarter in porous SiCOH, but H₂'s in hydrogenated carbon is six times too high. Against membranes that probably have pores or defects, with no mark, the activation energies of He and H₂ in SiC:H are six to eight times too high, and in the most methylated SiCOH, He's is about 20% too high and CO₂'s a third of the measured one. So a deposited film may pass a gas far more easily than these cells do. No other member was checked."], "members": [{"member": "He", "rev-vdW-DF2": 1.3, "PBE0-D3(BJ)": 1.2, "r²SCAN": 1.33}, {"member": "Ar", "note": "In 5 of 5 cells, r²SCAN+rVV10 gives 7.44, 5.78, 4.96, 5.41 and 3.33.", "r²SCAN+rVV10": 5.41, "rev-vdW-DF2": 5.31, "PBE0-D3(BJ)": 5.18, "r²SCAN": 5.67}, {"member": "H₂", "note": "Doubts: a relaxation failed; a lower path may have been missed.", "r²SCAN+rVV10": 1.59, "rev-vdW-DF2": 1.56, "PBE0-D3(BJ)": 1.43, "r²SCAN": 1.69}, {"member": "H₂O", "note": "In 1 of 5 cells, r²SCAN+rVV10 gives 4.20. Doubts: the gas sometimes reacted with the film in DFT; the cells with no path may be the higher ones.", "r²SCAN+rVV10": 4.2, "rev-vdW-DF2": 4.2, "PBE0-D3(BJ)": 4.18, "r²SCAN": 4.43}, {"member": "NH₃", "note": "In 5 of 5 cells, r²SCAN+rVV10 gives 3.23, 4.38, 3.18, 3.32 and 1.80. Doubts: the gas sometimes reacted with the film in DFT; a lower path may have been missed; in DFT the gas reacts on its path; a cell's value may be too low.", "r²SCAN+rVV10": 3.23, "rev-vdW-DF2": 3.37, "PBE0-D3(BJ)": 2.91, "r²SCAN": 3.47}, {"member": "N₂", "note": "In 3 of 5 cells, r²SCAN+rVV10 gives 4.28, 4.75 and 3.14. Doubts: the gas sometimes reacted with the film in the learned potential; the cells with no path may be the higher ones; in DFT the gas reacts on its path; the gas is partly an ion.", "r²SCAN+rVV10": 4.28, "rev-vdW-DF2": 4.05, "PBE0-D3(BJ)": 4.31, "r²SCAN": 4.62}]}, {"quantity": "the barrier to diffusion, which is the highest energy on the lowest endless path minus the lowest site's, in eV", "methods_and_checks": ["Plane-wave PAW DFT in VASP 6.6.1, at Γ, as medians over up to five periodic amorphous cells of about 100 to 150 atoms, each with one whole, neutral molecule or atom of the gas. The cells were quenched by a learned potential, or built by bond switching with an assumed chemistry, and then relaxed by DFT. A learned potential proposed the sites and paths, with N₂ standing in for O₂ and NO, and r²SCAN+rVV10 converged those that decide. The other methods are single points at its structures, and r²SCAN alone lacks long-range dispersion. There is no zero-point or thermal term. Only the whole gas is followed. One that reacts with a film may be held more tightly, or pass through in another form, which these values leave out. r²SCAN+rVV10's medians, with zero-point energy, were compared with measurements by marks that were set beforehand. Plain, melt-quenched amorphous SiO₂ passes, against silica glass. For He, Ne, H₂, O₂, Ar and N₂ the barriers to diffusion are off by 0.11 eV (14%) on average, and the permeabilities, at 200 to 1,000 °C, by a factor of 5. With Kr too, the permeabilities' activation energies are off by 0.16 eV (19%). Ar's barriers are too high, and O₂'s and N₂'s too low. SiO₂ of ordinary density that was built by bond switching is too open: its permeabilities are about 30 times too high, and their activation energies just miss their mark of 25%. A looser set of four barriers to diffusion, whose real films may differ from these cells, is off by 44%, and misses its mark of 35%. He's in amorphous ZrSiO₄ is within 1%, and water's is too low by under 10% in SiO₂ and by about a quarter in porous SiCOH, but H₂'s in hydrogenated carbon is six times too high. Against membranes that probably have pores or defects, with no mark, the activation energies of He and H₂ in SiC:H are six to eight times too high, and in the most methylated SiCOH, He's is about 20% too high and CO₂'s a third of the measured one. So a deposited film may pass a gas far more easily than these cells do. No other member was checked."], "members": [{"member": "He", "PBE0-D3(BJ)": 1.17, "r²SCAN": 1.23}, {"member": "Ar", "note": "In 5 of 5 cells, r²SCAN+rVV10 gives 7.64, 5.65, 5.05, 5.09 and 3.36.", "r²SCAN+rVV10": 5.09, "rev-vdW-DF2": 4.9, "PBE0-D3(BJ)": 4.92, "r²SCAN": 5.11}, {"member": "H₂", "note": "In 5 of 5 cells, r²SCAN+rVV10 gives 2.73, 2.22, 1.53, 1.57 and 1.33. Doubts: a relaxation failed; a lower path may have been missed.", "r²SCAN+rVV10": 1.57, "rev-vdW-DF2": 1.53, "PBE0-D3(BJ)": 1.48, "r²SCAN": 1.56}, {"member": "H₂O", "note": "In 1 of 5 cells, r²SCAN+rVV10 gives 4.82. Doubts: the gas sometimes reacted with the film in DFT; the cells with no path may be the higher ones.", "r²SCAN+rVV10": 4.82, "rev-vdW-DF2": 4.74, "PBE0-D3(BJ)": 4.75, "r²SCAN": 4.82}, {"member": "NH₃", "note": "In 5 of 5 cells, r²SCAN+rVV10 gives 4.19, 4.96, 3.80, 1.53 and 2.28. Doubts: the gas sometimes reacted with the film in DFT; a lower path may have been missed; in DFT the gas reacts on its path; a cell's value may be too low.", "r²SCAN+rVV10": 3.8, "rev-vdW-DF2": 3.84, "PBE0-D3(BJ)": 3.55, "r²SCAN": 3.81}, {"member": "N₂", "note": "In 3 of 5 cells, r²SCAN+rVV10 gives 4.44, 4.48 and 3.15. Doubts: the gas sometimes reacted with the film in the learned potential; the cells with no path may be the higher ones; in DFT the gas reacts on its path; the gas is partly an ion.", "r²SCAN+rVV10": 4.44, "rev-vdW-DF2": 4.19, "PBE0-D3(BJ)": 4.47, "r²SCAN": 4.5}]}]}